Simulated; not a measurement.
{"material": "amorphous Nb₀.₆Ba₀.₄O₁.₃₈N₀.₃₅ on InGaSb₂", "family": "amorphous insulators on silicon, germanium and other cubic channels", "design": {"channel": "InGaSb2", "host": "Nb", "guest": "Ba", "share": 0.4, "nitrogen": 0.2}, "what": "one periodic stack of amorphous Nb₀.₆Ba₀.₄O₁.₃₈N₀.₃₅ and InGaSb₂(001), with two interfaces", "formula": "Ba23Ga24In24Nb35N23O88Sb40", "method": "A stack is periodic, with two abrupt interfaces on InGaSb₂(001), and has no native oxide, interlayer, hydrogen or fixed charge. Both of the channel's faces end in Ga and In. The insulator has just enough extra anions to take the electrons of the faces' cut bonds. The channel is an unstrained, ordered cell of eight atoms, and not a random alloy. The insulator was melted and quenched between the faces by the learned potential PET-MAD, with every mass set to 25 u, under restraints that keep the channel whole, its back bonds free of anions, the anions apart and the film unpolarised. Then r²SCAN relaxed it for up to about eight steps at one k-point, with the channel's inner planes held, and lined up the two sides by the potentials at their atoms. The insulator's edges are medians over 6 cells of the glass alone, which PET-MAD quenched and r²SCAN relaxed. They are from PBE0 with 1/ε∞ of exact exchange, in one snapshot of PET-MAD's zero-point and 300 K vibrations. The channel's edges are HSE06's at r²SCAN's lattice, with the valence edge raised as spin–orbit coupling raises r²SCAN's. The code is our DFT code, but for the channel's lattice and spin–orbit shift and the glass's ε∞, which are VASP's.", "check_against_measurements": {"summary": "This method failed its check, against internal photoemission from one group on 12 channels and photoemission from seven groups on silicon. Between channels, a change in the insulator's conduction edge over the channel's valence edge was 0.68 eV off (root mean square), where 0.5 was allowed and predicting no change gives 0.70. A change of insulator was 0.69 eV off for electrons, against 0.64, and 0.87 for holes, against 0.92. Without silica, both were about twice as far off as predicting no change. Against internal photoemission, the conduction edges of insulators other than silica lay 0.5 eV too low on silicon, on average, and 0.5 eV too high on germanium. Barriers for holes were 0.7 eV too high on average, and Al₂O₃'s and HfO₂'s on silicon 0.9 to 2.3 eV too high. Nine of the alloy channels weren't compared, SiGe among them. The channel's gap, which the barrier for electrons subtracts, is unchecked, as are the density, the permittivity and the bonds.", "properties": {}}, "caveats": ["The potential feels no long-range field, and it sets where the ions near the interface end up, and so the interface's dipole. Melting eight pairs again in r²SCAN moved their mean barriers by up to 0.7 eV, and the standard errors leave that out.", "A stack has a gap if r²SCAN gives it over 0.3 eV at its one k-point. The others are averaged in, and the mean is unsound if they are the majority.", "By our own rule, a cell is partly crystallised if its cations' strongest Bragg peak is over half a perfect crystal's. Glassy ones have 0.15 to 0.4 of it, and some lie between.", "The hybrid's gaps of these glasses can miss those of real films by about 2 eV either way. Silica's is 9.9 eV against a measured 8.9 (Afanas'ev and Stesmans, 2000)."], "caution": "Some of these results are doubtful; see the notes after them.", "this_stack": {"electron_barrier_ev": 1.823, "hole_barrier_ev": 2.717, "r2scan_gap_at_one_k_point_ev": 1.054}, "mean_of_all_stacks": {"electron_barrier_ev": 1.633, "hole_barrier_ev": 2.907, "percent_with_a_gap": 90.0}, "partly_crystallised": false, "strongest_bragg_peak_of_the_cations": 0.154, "mean_atom_of_the_channel_faces": {"bonds_to_insulator_anions": 2.062, "bonds_to_insulator_cations": 0.062, "bonds_along_the_face": 0.0, "share_with_under_four_bonds": 0.062}, "largest_force_left_ev_angstrom": 0.154, "quench_ps": 13.8, "structure_from_learned_potential": {"lattice_angstrom": [[12.697, 0.0, 0.0], [0.0, 12.697, 0.0], [0.0, 0.0, 37.175]], "sites_fractional": [["Ga", 0.0178, 0.0367, 0.4279], ["In", 0.2782, 0.2851, 0.4262], ["Ga", 0.9779, 0.5149, 0.4146], ["In", 0.2937, 0.7891, 0.4244], ["Ga", 0.4779, 0.0093, 0.4188], ["In", 0.6881, 0.194, 0.4298], ["Ga", 0.483, 0.4918, 0.4244], ["In", 0.7099, 0.779, 0.4432], ["Sb", 0.1107, 0.377, 0.386], ["Sb", 0.3727, 0.1408, 0.3778], ["Sb", 0.1119, 0.8753, 0.3895], ["Sb", 0.3798, 0.6263, 0.3824], ["Sb", 0.6158, 0.3681, 0.3865], ["Sb", 0.876, 0.1339, 0.3862], ["Sb", 0.6087, 0.8755, 0.3846], ["Sb", 0.8621, 0.6573, 0.3845], ["Ga", 0.9959, 0.2484, 0.3416], ["In", 0.2417, 0.9948, 0.3426], ["Ga", 0.0009, 0.7517, 0.342], ["In", 0.2452, 0.4987, 0.3414], ["Ga", 0.5039, 0.2538, 0.34], ["In", 0.7529, 0.9989, 0.3428], ["Ga", 0.4997, 0.7471, 0.3408], ["In", 0.7529, 0.5027, 0.3434], ["Sb", 0.1164, 0.125, 0.2989], ["Sb", 0.3836, 0.375, 0.2989], ["Sb", 0.1164, 0.625, 0.2989], ["Sb", 0.3836, 0.875, 0.2989], ["Sb", 0.6164, 0.125, 0.2989], ["Sb", 0.8836, 0.375, 0.2989], ["Sb", 0.6164, 0.625, 0.2989], ["Sb", 0.8836, 0.875, 0.2989], ["Ga", 0.0, 0.0, 0.2562], ["In", 0.25, 0.25, 0.2562], ["Ga", 0.0, 0.5, 0.2562], ["In", 0.25, 0.75, 0.2562], ["Ga", 0.5, 0.0, 0.2562], ["In", 0.75, 0.25, 0.2562], ["Ga", 0.5, 0.5, 0.2562], ["In", 0.75, 0.75, 0.2562], ["Sb", 0.1164, 0.375, 0.2135], ["Sb", 0.3836, 0.125, 0.2135], ["Sb", 0.1164, 0.875, 0.2135], ["Sb", 0.3836, 0.625, 0.2135], ["Sb", 0.6164, 0.375, 0.2135], ["Sb", 0.8836, 0.125, 0.2135], ["Sb", 0.6164, 0.875, 0.2135], ["Sb", 0.8836, 0.625, 0.2135], ["Ga", 0.0, 0.25, 0.1708], ["In", 0.25, 0.0, 0.1708], ["Ga", 0.0, 0.75, 0.1708], ["In", 0.25, 0.5, 0.1708], ["Ga", 0.5, 0.25, 0.1708], ["In", 0.75, 0.0, 0.1708], ["Ga", 0.5, 0.75, 0.1708], ["In", 0.75, 0.5, 0.1708], ["Sb", 0.1164, 0.125, 0.1281], ["Sb", 0.3836, 0.375, 0.1281], ["Sb", 0.1164, 0.625, 0.1281], ["Sb", 0.3836, 0.875, 0.1281], ["Sb", 0.6164, 0.125, 0.1281], ["Sb", 0.8836, 0.375, 0.1281], ["Sb", 0.6164, 0.625, 0.1281], ["Sb", 0.8836, 0.875, 0.1281], ["Ga", 0.9996, 0.0013, 0.0878], ["In", 0.2554, 0.2476, 0.0831], ["Ga", 0.0048, 0.4972, 0.0856], ["In", 0.252, 0.7481, 0.0841], ["Ga", 0.4984, 0.003, 0.0793], ["In", 0.7541, 0.2434, 0.0862], ["Ga", 0.5022, 0.5008, 0.0853], ["In", 0.7428, 0.7525, 0.081], ["Sb", 0.1239, 0.3792, 0.0427], ["Sb", 0.3842, 0.1395, 0.0306], ["Sb", 0.1228, 0.8951, 0.0445], ["Sb", 0.3891, 0.6241, 0.0429], ["Sb", 0.6246, 0.3717, 0.0447], ["Sb", 0.8945, 0.1265, 0.0438], ["Sb", 0.6093, 0.8766, 0.0318], ["Sb", 0.89, 0.62, 0.0424], ["Ga", 0.0119, 0.2515, 0.9997], ["In", 0.2047, 0.0523, 0.993], ["Ga", 0.985, 0.782, 0.007], ["In", 0.2846, 0.4727, 0.9979], ["Ga", 0.5052, 0.286, 0.9912], ["In", 0.7955, 0.9815, 0.9993], ["Ga", 0.4723, 0.7504, 0.9868], ["In", 0.8012, 0.4431, 0.0049], ["O", 0.093, 0.4971, 0.8272], ["O", 0.9493, 0.5091, 0.4618], ["O", 0.2408, 0.7575, 0.9146], ["N", 0.8856, 0.2466, 0.7731], ["O", 0.5575, 0.2904, 0.8683], ["Nb", 0.8139, 0.2311, 0.6451], ["Ba", 0.722, 0.0626, 0.8117], ["O", 0.7361, 0.6621, 0.8842], ["N", 0.7546, 0.6562, 0.4761], ["Nb", 0.8653, 0.5803, 0.4972], ["Nb", 0.4019, 0.3383, 0.5003], ["Nb", 0.5262, 0.0734, 0.5001], ["O", 0.8357, 0.0361, 0.9458], ["O", 0.4701, 0.8073, 0.9391], ["O", 0.4209, 0.0308, 0.9378], ["N", 0.8385, 0.5207, 0.8224], ["N", 0.4041, 0.5011, 0.7616], ["Ba", 0.9566, 0.3266, 0.8356], ["Nb", 0.9758, 0.1348, 0.7752], ["N", 0.9116, 0.8421, 0.6166], ["Ba", 0.9738, 0.8699, 0.8123], ["Ba", 0.5475, 0.758, 0.8741], ["O", 0.3767, 0.9262, 0.4401], ["Ba", 0.5045, 0.8237, 0.6506], ["N", 0.3616, 0.9158, 0.8772], ["O", 0.2466, 0.1887, 0.9007], ["O", 0.1956, 0.26, 0.5947], ["O", 0.5535, 0.6281, 0.9736], ["Ba", 0.3721, 0.6466, 0.5558], ["Nb", 0.6784, 0.6458, 0.7028], ["O", 0.1593, 0.4111, 0.6787], ["Nb", 0.2178, 0.1044, 0.4895], ["O", 0.324, 0.8035, 0.9846], ["Ba", 0.562, 0.4309, 0.6525], ["N", 0.5598, 0.097, 0.4508], ["Nb", 0.353, 0.8868, 0.4992], ["Nb", 0.8084, 0.032, 0.493], ["O", 0.3338, 0.1313, 0.6401], ["O", 0.8667, 0.6984, 0.7826], ["N", 0.0285, 0.2953, 0.9087], ["N", 0.2816, 0.8191, 0.8032], ["Ba", 0.6571, 0.3056, 0.5483], ["N", 0.5804, 0.6361, 0.5352], ["O", 0.3217, 0.7527, 0.4792], ["Nb", 0.2318, 0.5221, 0.6598], ["N", 0.2379, 0.5029, 0.6077], ["N", 0.3258, 0.406, 0.5359], ["O", 0.2226, 0.0485, 0.7172], ["O", 0.5897, 0.8757, 0.8121], ["O", 0.4876, 0.2205, 0.5179], ["O", 0.0814, 0.6982, 0.7869], ["O", 0.3034, 0.8497, 0.6334], ["O", 0.9553, 0.6639, 0.526], ["O", 0.2078, 0.8262, 0.7235], ["Nb", 0.3311, 0.8151, 0.7571], ["O", 0.7848, 0.0936, 0.6572], ["O", 0.3461, 0.8473, 0.5464], ["O", 0.7439, 0.9134, 0.4745], ["Nb", 0.5079, 0.0772, 0.7434], ["O", 0.1376, 0.1211, 0.529], ["O", 0.4706, 0.596, 0.8323], ["O", 0.1239, 0.9211, 0.8581], ["Ba", 0.1402, 0.1983, 0.6684], ["Nb", 0.9081, 0.365, 0.9257], ["O", 0.6345, 0.4885, 0.7867], ["N", 0.4481, 0.7113, 0.7588], ["O", 0.0634, 0.7471, 0.966], ["Nb", 0.3946, 0.5899, 0.7196], ["O", 0.1328, 0.1077, 0.4467], ["O", 0.0795, 0.421, 0.5587], ["O", 0.1106, 0.8915, 0.6676], ["O", 0.3804, 0.5117, 0.672], ["N", 0.5852, 0.3022, 0.9479], ["O", 0.2084, 0.9417, 0.4913], ["Ba", 0.7456, 0.7089, 0.9549], ["N", 0.4375, 0.9253, 0.7536], ["Nb", 0.5132, 0.579, 0.7861], ["Ba", 0.4246, 0.1185, 0.876], ["O", 0.39, 0.4038, 0.449], ["O", 0.1147, 0.9892, 0.7722], ["Nb", 0.6375, 0.6129, 0.5824], ["Ba", 0.028, 0.8717, 0.5181], ["O", 0.7945, 0.3036, 0.897], ["O", 0.0053, 0.0661, 0.7094], ["O", 0.633, 0.9714, 0.7489], ["N", 0.9203, 0.5074, 0.9058], ["O", 0.2336, 0.3491, 0.9634], ["O", 0.3667, 0.7348, 0.6922], ["Nb", 0.2101, 0.7343, 0.9613], ["Nb", 0.1831, 0.3055, 0.9195], ["O", 0.0003, 0.1349, 0.8241], ["O", 0.9561, 0.2576, 0.6427], ["N", 0.7629, 0.4879, 0.5181], ["O", 0.2428, 0.5776, 0.7175], ["Ba", 0.9978, 0.2154, 0.5715], ["N", 0.1602, 0.6638, 0.6548], ["O", 0.5043, 0.9237, 0.4994], ["O", 0.2267, 0.5897, 0.9613], ["Ba", 0.1837, 0.4209, 0.7579], ["O", 0.5142, 0.0145, 0.615], ["Nb", 0.763, 0.5965, 0.7835], ["Nb", 0.0033, 0.5899, 0.8031], ["Nb", 0.6312, 0.5499, 0.4976], ["O", 0.9834, 0.8575, 0.7307], ["O", 0.6553, 0.0736, 0.5249], ["N", 0.1421, 0.2103, 0.7639], ["Ba", 0.0119, 0.6664, 0.7164], ["N", 0.6483, 0.1056, 0.8955], ["Ba", 0.8089, 0.9514, 0.7088], ["Nb", 0.215, 0.3899, 0.5741], ["O", 0.6793, 0.6322, 0.6523], ["O", 0.9407, 0.9998, 0.4686], ["O", 0.876, 0.0176, 0.7731], ["O", 0.8383, 0.9853, 0.867], ["N", 0.9085, 0.3419, 0.9766], ["N", 0.5577, 0.5706, 0.7115], ["Ba", 0.7225, 0.3346, 0.7439], ["O", 0.3612, 0.054, 0.51], ["O", 0.2294, 0.4141, 0.8901], ["O", 0.717, 0.4926, 0.9571], ["Nb", 0.5675, 0.8393, 0.7655], ["O", 0.5339, 0.2444, 0.6242], ["Ba", 0.1279, 0.5899, 0.8906], ["Nb", 0.2328, 0.1004, 0.7658], ["O", 0.628, 0.4715, 0.5896], ["Nb", 0.2363, 0.783, 0.6704], ["Nb", 0.4761, 0.1264, 0.6435], ["O", 0.8674, 0.8395, 0.9872], ["Ba", 0.0225, 0.6019, 0.587], ["O", 0.7758, 0.5591, 0.7336], ["O", 0.542, 0.4232, 0.5019], ["O", 0.5196, 0.67, 0.604], ["O", 0.7866, 0.2236, 0.5952], ["O", 0.698, 0.8581, 0.6361], ["O", 0.964, 0.6756, 0.8536], ["Nb", 0.3562, 0.9088, 0.93], ["Nb", 0.6496, 0.2535, 0.9048], ["O", 0.4434, 0.4243, 0.9797], ["Nb", 0.7973, 0.756, 0.6346], ["O", 0.2819, 0.0573, 0.8175], ["O", 0.6394, 0.7841, 0.7171], ["O", 0.3813, 0.1457, 0.7561], ["O", 0.5954, 0.1697, 0.7661], ["O", 0.6885, 0.8688, 0.9141], ["Nb", 0.8523, 0.5895, 0.8697], ["Ba", 0.4165, 0.4298, 0.8654], ["O", 0.7838, 0.1689, 0.4753], ["Nb", 0.2576, 0.924, 0.8398], ["O", 0.0922, 0.1592, 0.9713], ["O", 0.7353, 0.3252, 0.6734], ["O", 0.5662, 0.5785, 0.4512], ["O", 0.0527, 0.0474, 0.6105], ["Nb", 0.5669, 0.4881, 0.9548], ["Ba", 0.7292, 0.0149, 0.5921], ["Ba", 0.2798, 0.0152, 0.5834], ["O", 0.9954, 0.5117, 0.761], ["O", 0.5328, 0.5182, 0.9092], ["O", 0.2145, 0.9538, 0.947], ["O", 0.1175, 0.8492, 0.5821], ["Ba", 0.0476, 0.0539, 0.9081], ["O", 0.87, 0.0162, 0.5379], ["O", 0.5204, 0.0993, 0.6934], ["Nb", 0.0889, 0.9535, 0.7221], ["N", 0.2925, 0.238, 0.48], ["Nb", 0.0458, 0.9066, 0.62], ["Nb", 0.7511, 0.9965, 0.9068], ["O", 0.7814, 0.6668, 0.5915], ["O", 0.6437, 0.6909, 0.7841], ["O", 0.8391, 0.7271, 0.6816]]}, "structure_after_r2scan": {"lattice_angstrom": [[12.697, 0.0, 0.0], [0.0, 12.697, 0.0], [0.0, 0.0, 37.175]], "sites_fractional": [["Ga", 0.0232, 0.0368, 0.4289], ["In", 0.2819, 0.2903, 0.4285], ["Ga", 0.983, 0.5191, 0.413], ["In", 0.299, 0.7914, 0.427], ["Ga", 0.4803, 0.0117, 0.4206], ["In", 0.6946, 0.195, 0.4306], ["Ga", 0.4876, 0.4931, 0.4249], ["In", 0.7194, 0.7842, 0.4431], ["Sb", 0.1139, 0.3766, 0.3865], ["Sb", 0.3731, 0.1433, 0.3798], ["Sb", 0.115, 0.8743, 0.3911], ["Sb", 0.3822, 0.6294, 0.3838], ["Sb", 0.6155, 0.366, 0.3872], ["Sb", 0.8795, 0.1337, 0.3871], ["Sb", 0.608, 0.8771, 0.3858], ["Sb", 0.8631, 0.6601, 0.3838], ["Ga", 0.997, 0.2499, 0.3415], ["In", 0.2432, 0.9967, 0.3433], ["Ga", 0.0032, 0.7533, 0.3416], ["In", 0.2473, 0.501, 0.3419], ["Ga", 0.5034, 0.2533, 0.3399], ["In", 0.7537, 0.9993, 0.3433], ["Ga", 0.5011, 0.7482, 0.3409], ["In", 0.7517, 0.5013, 0.344], ["Sb", 0.1164, 0.125, 0.2989], ["Sb", 0.3836, 0.375, 0.2989], ["Sb", 0.1164, 0.625, 0.2989], ["Sb", 0.3836, 0.875, 0.2989], ["Sb", 0.6164, 0.125, 0.2989], ["Sb", 0.8836, 0.375, 0.2989], ["Sb", 0.6164, 0.625, 0.2989], ["Sb", 0.8836, 0.875, 0.2989], ["Ga", 0.0, 0.0, 0.2562], ["In", 0.25, 0.25, 0.2562], ["Ga", 0.0, 0.5, 0.2562], ["In", 0.25, 0.75, 0.2562], ["Ga", 0.5, 0.0, 0.2562], ["In", 0.75, 0.25, 0.2562], ["Ga", 0.5, 0.5, 0.2562], ["In", 0.75, 0.75, 0.2562], ["Sb", 0.1164, 0.375, 0.2135], ["Sb", 0.3836, 0.125, 0.2135], ["Sb", 0.1164, 0.875, 0.2135], ["Sb", 0.3836, 0.625, 0.2135], ["Sb", 0.6164, 0.375, 0.2135], ["Sb", 0.8836, 0.125, 0.2135], ["Sb", 0.6164, 0.875, 0.2135], ["Sb", 0.8836, 0.625, 0.2135], ["Ga", 0.0, 0.25, 0.1708], ["In", 0.25, 0.0, 0.1708], ["Ga", 0.0, 0.75, 0.1708], ["In", 0.25, 0.5, 0.1708], ["Ga", 0.5, 0.25, 0.1708], ["In", 0.75, 0.0, 0.1708], ["Ga", 0.5, 0.75, 0.1708], ["In", 0.75, 0.5, 0.1708], ["Sb", 0.1164, 0.125, 0.1281], ["Sb", 0.3836, 0.375, 0.1281], ["Sb", 0.1164, 0.625, 0.1281], ["Sb", 0.3836, 0.875, 0.1281], ["Sb", 0.6164, 0.125, 0.1281], ["Sb", 0.8836, 0.375, 0.1281], ["Sb", 0.6164, 0.625, 0.1281], ["Sb", 0.8836, 0.875, 0.1281], ["Ga", 0.9992, 0.0018, 0.088], ["In", 0.2539, 0.2483, 0.0831], ["Ga", 0.0033, 0.4977, 0.0863], ["In", 0.2506, 0.75, 0.0841], ["Ga", 0.4969, 0.0028, 0.0797], ["In", 0.7541, 0.2433, 0.0867], ["Ga", 0.5022, 0.5015, 0.0859], ["In", 0.7401, 0.7536, 0.0812], ["Sb", 0.1191, 0.3782, 0.0433], ["Sb", 0.3806, 0.1371, 0.0312], ["Sb", 0.1196, 0.8934, 0.0445], ["Sb", 0.3849, 0.6205, 0.0434], ["Sb", 0.6216, 0.3704, 0.0458], ["Sb", 0.8921, 0.1255, 0.0442], ["Sb", 0.603, 0.8744, 0.0327], ["Sb", 0.8851, 0.6171, 0.0433], ["Ga", 0.0074, 0.2496, 0.0002], ["In", 0.2005, 0.0487, 0.9932], ["Ga", 0.979, 0.7787, 0.009], ["In", 0.2796, 0.4685, 0.999], ["Ga", 0.5018, 0.2849, 0.9932], ["In", 0.787, 0.9779, 0.0023], ["Ga", 0.4639, 0.742, 0.9884], ["In", 0.7943, 0.4421, 0.0052], ["O", 0.0989, 0.4959, 0.8282], ["O", 0.9646, 0.5195, 0.4608], ["O", 0.2292, 0.7474, 0.9143], ["N", 0.8782, 0.2469, 0.7733], ["O", 0.5547, 0.2876, 0.8695], ["Nb", 0.8139, 0.2354, 0.6448], ["Ba", 0.717, 0.0626, 0.8137], ["O", 0.7368, 0.6687, 0.8853], ["N", 0.7647, 0.661, 0.4761], ["Nb", 0.8764, 0.5834, 0.4963], ["Nb", 0.4114, 0.3411, 0.5019], ["Nb", 0.5317, 0.0745, 0.5013], ["O", 0.8288, 0.0327, 0.9492], ["O", 0.4653, 0.8013, 0.941], ["O", 0.4101, 0.0234, 0.9433], ["N", 0.8397, 0.5216, 0.8244], ["N", 0.4093, 0.5026, 0.7636], ["Ba", 0.9525, 0.326, 0.8354], ["Nb", 0.9676, 0.1357, 0.7745], ["N", 0.905, 0.863, 0.6207], ["Ba", 0.9732, 0.8728, 0.8135], ["Ba", 0.5458, 0.761, 0.8752], ["O", 0.3794, 0.929, 0.4432], ["Ba", 0.496, 0.8154, 0.6448], ["N", 0.3582, 0.9158, 0.88], ["O", 0.2302, 0.1671, 0.9056], ["O", 0.197, 0.2595, 0.5961], ["O", 0.5491, 0.6228, 0.9744], ["Ba", 0.3837, 0.637, 0.5469], ["Nb", 0.6792, 0.6497, 0.7037], ["O", 0.1583, 0.4138, 0.6821], ["Nb", 0.2251, 0.1058, 0.4907], ["O", 0.316, 0.797, 0.9845], ["Ba", 0.5612, 0.44, 0.6496], ["N", 0.5653, 0.0989, 0.4523], ["Nb", 0.3596, 0.8881, 0.5023], ["Nb", 0.8136, 0.0374, 0.4942], ["O", 0.3336, 0.1354, 0.6429], ["O", 0.8685, 0.7011, 0.7856], ["N", 0.0297, 0.3069, 0.9102], ["N", 0.2858, 0.8206, 0.8048], ["Ba", 0.6777, 0.3062, 0.5422], ["N", 0.5928, 0.6366, 0.5338], ["O", 0.3307, 0.7525, 0.4821], ["Nb", 0.2307, 0.5228, 0.6616], ["N", 0.2368, 0.5002, 0.6101], ["N", 0.3365, 0.4069, 0.539], ["O", 0.2176, 0.0509, 0.7186], ["O", 0.5974, 0.8671, 0.8123], ["O", 0.4945, 0.2236, 0.5191], ["O", 0.0838, 0.6985, 0.7874], ["O", 0.2896, 0.8589, 0.636], ["O", 0.963, 0.6658, 0.5267], ["O", 0.2071, 0.829, 0.7259], ["Nb", 0.3335, 0.8172, 0.7584], ["O", 0.78, 0.1007, 0.6591], ["O", 0.3569, 0.8457, 0.5493], ["O", 0.7499, 0.9178, 0.476], ["Nb", 0.505, 0.0782, 0.745], ["O", 0.146, 0.1234, 0.5304], ["O", 0.4869, 0.5999, 0.8322], ["O", 0.1249, 0.921, 0.859], ["Ba", 0.1428, 0.2007, 0.6696], ["Nb", 0.9041, 0.3675, 0.9268], ["O", 0.6438, 0.4887, 0.7868], ["N", 0.4501, 0.7132, 0.7602], ["O", 0.0524, 0.7417, 0.9676], ["Nb", 0.3943, 0.59, 0.7217], ["O", 0.1399, 0.1038, 0.4485], ["O", 0.088, 0.4217, 0.5583], ["O", 0.1009, 0.8899, 0.6714], ["O", 0.3784, 0.5109, 0.6745], ["N", 0.5797, 0.2974, 0.9497], ["O", 0.2146, 0.9413, 0.4964], ["Ba", 0.7406, 0.7061, 0.9562], ["N", 0.4367, 0.9291, 0.756], ["Nb", 0.5235, 0.5812, 0.7855], ["Ba", 0.4166, 0.1205, 0.8829], ["O", 0.3932, 0.4081, 0.4508], ["O", 0.1195, 0.9858, 0.7747], ["Nb", 0.6442, 0.6116, 0.5814], ["Ba", 0.0289, 0.8725, 0.519], ["O", 0.792, 0.3012, 0.8989], ["O", 0.0007, 0.0722, 0.717], ["O", 0.632, 0.974, 0.7508], ["N", 0.9126, 0.5115, 0.9084], ["O", 0.2326, 0.3413, 0.9653], ["O", 0.3658, 0.7393, 0.6932], ["Nb", 0.199, 0.7318, 0.9612], ["Nb", 0.1827, 0.2949, 0.9217], ["O", 0.9946, 0.1348, 0.8237], ["O", 0.9577, 0.2529, 0.6437], ["N", 0.7739, 0.4858, 0.5142], ["O", 0.2445, 0.581, 0.7209], ["Ba", 0.0033, 0.2124, 0.5719], ["N", 0.1572, 0.6632, 0.6581], ["O", 0.5106, 0.9251, 0.5016], ["O", 0.2178, 0.5869, 0.9638], ["Ba", 0.1792, 0.4226, 0.759], ["O", 0.5093, 0.0167, 0.6156], ["Nb", 0.7723, 0.5932, 0.7826], ["Nb", 0.0081, 0.5928, 0.8064], ["Nb", 0.6442, 0.5532, 0.4954], ["O", 0.9819, 0.8603, 0.735], ["O", 0.6601, 0.0772, 0.5261], ["N", 0.1392, 0.2113, 0.7665], ["Ba", 0.0057, 0.6679, 0.7187], ["N", 0.6447, 0.1045, 0.898], ["Ba", 0.8066, 0.9547, 0.7097], ["Nb", 0.22, 0.3887, 0.5751], ["O", 0.6803, 0.6376, 0.6532], ["O", 0.9455, 0.0069, 0.4701], ["O", 0.8691, 0.0181, 0.7754], ["O", 0.8377, 0.9841, 0.8704], ["N", 0.9044, 0.3428, 0.9778], ["N", 0.5581, 0.5743, 0.7122], ["Ba", 0.716, 0.334, 0.7426], ["O", 0.3682, 0.0558, 0.512], ["O", 0.243, 0.3929, 0.8907], ["O", 0.71, 0.4883, 0.9575], ["Nb", 0.5705, 0.8394, 0.7651], ["O", 0.5348, 0.2469, 0.6282], ["Ba", 0.125, 0.5661, 0.895], ["Nb", 0.2304, 0.1026, 0.7679], ["O", 0.649, 0.47, 0.5883], ["Nb", 0.2331, 0.785, 0.6735], ["Nb", 0.4759, 0.1277, 0.6455], ["O", 0.8592, 0.8363, 0.991], ["Ba", 0.0432, 0.6108, 0.5873], ["O", 0.782, 0.5611, 0.7319], ["O", 0.5482, 0.4273, 0.5016], ["O", 0.5182, 0.6519, 0.6028], ["O", 0.7891, 0.225, 0.595], ["O", 0.6905, 0.863, 0.6377], ["O", 0.97, 0.6734, 0.8555], ["Nb", 0.3498, 0.9009, 0.9325], ["Nb", 0.6462, 0.2522, 0.9062], ["O", 0.4397, 0.422, 0.9823], ["Nb", 0.7954, 0.7662, 0.6357], ["O", 0.2817, 0.061, 0.82], ["O", 0.6363, 0.7896, 0.7168], ["O", 0.3784, 0.1475, 0.7577], ["O", 0.5916, 0.1707, 0.7682], ["O", 0.6829, 0.8691, 0.9171], ["Nb", 0.8514, 0.5934, 0.8709], ["Ba", 0.4205, 0.4287, 0.8596], ["O", 0.7856, 0.1766, 0.4781], ["Nb", 0.2586, 0.9261, 0.841], ["O", 0.0887, 0.158, 0.972], ["O", 0.7386, 0.334, 0.6722], ["O", 0.5751, 0.5805, 0.45], ["O", 0.0723, 0.0401, 0.6094], ["Nb", 0.5597, 0.4844, 0.9548], ["Ba", 0.7284, 0.0186, 0.593], ["Ba", 0.2832, 0.025, 0.5842], ["O", 0.9871, 0.5138, 0.7645], ["O", 0.522, 0.5128, 0.9095], ["O", 0.2051, 0.9406, 0.9493], ["O", 0.1033, 0.824, 0.5844], ["Ba", 0.0448, 0.0462, 0.9085], ["O", 0.8734, 0.0213, 0.5393], ["O", 0.5189, 0.0998, 0.6952], ["Nb", 0.0874, 0.955, 0.7247], ["N", 0.2991, 0.2403, 0.4822], ["Nb", 0.0483, 0.9023, 0.6216], ["Nb", 0.7478, 0.9951, 0.9094], ["O", 0.78, 0.6799, 0.5923], ["O", 0.6519, 0.6886, 0.7795], ["O", 0.8368, 0.7365, 0.683]]}, "definitions": "The barrier for holes is the channel's valence edge less the insulator's, and that for electrons is the insulator's conduction edge less the channel's. By our own rule, the glass's valence edge passes over one filled level for every 20 anions, which in oxides usually puts it 0.2 to 0.7 eV under the highest, and with nitrogen can put it further. Its conduction edge passes over up to as many empty levels that are spread over fewer than ten atoms.", "notes_on_the_results": {"caveats": ["The channel has next to no gap in this calculation, and any that the real one has would lower the barrier for electrons."]}, "run_times": ["r²SCAN and HSE06 on the channel's crystal in our DFT code (8 atoms): 296 s on 16 vCPUs (Intel Xeon).", "melt, quench and vibrations of the glass with PET-MAD, 6 runs (96 atoms): 869 to 2,609 s each on 4 vCPUs (AMD EPYC, Intel Xeon).", "r²SCAN relaxation of the glass in our DFT code, 6 runs (96 atoms): 337 to 825 s each on 16 vCPUs (AMD EPYC, Intel Xeon).", "levels of the glass in our DFT code, once with HSE06 and twice with dielectric-dependent PBE0, 6 runs (96 atoms): 291 to 549 s each on 16 vCPUs (AMD EPYC).", "melt and quench of the insulator on the channel with PET-MAD, 10 runs (257 atoms): 1,080 to 1,314 s each on 16 vCPUs (AMD EPYC).", "r²SCAN relaxation of the stack in our DFT code, 10 runs (257 atoms): 516 to 877 s each on 16 vCPUs (AMD EPYC, Intel Xeon)."]}